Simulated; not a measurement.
{"formula": "FeSn3", "space_group": "I4_1/acd", "property": "Bader charges", "method": {"name": "r²SCAN, with Bader's analysis of the density", "program": "our DFT code", "known_error": "In our tests on over 100 crystals, our DFT code's and VASP's mean charges of an element differed by 0.01 e in the median, and by about 0.3 e at most, in perchlorates, where our DFT code's match a calculation with all the electrons."}, "notes": ["Sites are numbered by element in the order of the structure's list, and are given only where an element's atoms differ by 0.05 e or more.", "A Bader charge is not an oxidation state: in a salt it's usually smaller, and in an alloy it also counts how the atoms share the space.", "Our own script averages the atoms' charges, and gives any maximum of the density on a bond between two like atoms of a non-metal or metalloid to those atoms.", "Electrons between the atoms, as in an electride, count as an atom's unless the density has a maximum there.", "The values leave out spin–orbit coupling.", "The remaining notes are on the crystal's structure and ground state.", "r²SCAN puts the magnetic metals Cr, Fe and Co too low in energy beside many of their compounds, so one that has been made can seem unstable, most of all where that element is among its competing phases. r²SCAN puts grey tin, the reference for Sn, about 0.1 eV per atom too far below white tin, the metal (against the real difference in Mehl et al., arXiv:2010.07168). So a metal's formation energy can be about 0.1 eV too high for each Sn atom, as our fit to measured intermetallics also finds, with a wide scatter. That changes its energy above the hull only where elemental Sn is a competing phase.", "r²SCAN can give a metal moments that are too large, or that the real one lacks, and can choose the wrong order."], "values": {"mean_charges_e": {"Fe": -0.04, "Sn": 0.01}, "charges_of_unlike_sites_e": {"Sn1": 0.06, "Sn2": -0.01}, "mean_basin_volumes_Å3": {"Fe": 14.1, "Sn": 25.7}}, "structure": {"origin_choice": 2, "cell": {"a": 6.436, "c": 35.29}, "sites": [["Fe", "16d", 0, 0.25, 0.3389], ["Sn", "16f", 0.1571, 0.4071, 0.125], ["Sn", "32g", 0.2358, 0.0126, 0.0427]], "relaxed_in": "r²SCAN", "starting_structure": "a guess, made by putting other elements into another crystal's structure, and relaxing or resizing it with learned potentials"}, "ground_state": {"method": "r²SCAN", "program": "our DFT code", "energy_above_hull_meV_per_atom": 159, "magnetic_order": "ferromagnetic"}, "run_times": {"this_property": ["Our DFT code, r²SCAN single point with Bader charges (32 atoms, 128 k-points, spin-polarised): 1.9 min on 16 vCPUs (AMD EPYC)."]}}